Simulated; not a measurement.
{"formula": "Tl2TcBr6", "space_group": "Fm-3m", "property": "magnetic ordering temperature, exchange couplings and magnons", "method": {"name": "r²SCAN+rVV10 fit to collinear orders' energies, with a classical Monte Carlo", "program": "The DFT code and UppASD 6.0.2", "known_error": "On insulators in our tests, it came within a quarter of the measured ordering temperature for 8 of 17, and was mostly too high."}, "notes": ["The couplings are from the energies of collinear orders, with the relaxed crystal held. 8 runs were made, in cells of up to 36 atoms. The k-meshes have 12 to 36 points. The order's distortion, which is averaged out of the structure, is left out of these runs too. It lowers the calculated order, so the model can understate that order's stability and its ordering temperature.", "The Curie–Weiss temperature is much rougher than an ordering temperature, and can have the wrong sign where couplings compete.", "A coupling's neighbours are the number of such pairs that an atom of its first site has, on average.", "With the same couplings, quantum spins S would have mean-field and Curie–Weiss temperatures (S + 1)/S times as large as these classical ones.", "The values leave out spin–orbit coupling.", "The remaining notes are on the crystal's structure and ground state.", "Without a U, the gap in r²SCAN+rVV10 of a compound with moments on an open d shell can be several times too narrow.", "r²SCAN+rVV10 can choose the wrong magnetic order, or give one to a crystal that really has none."], "caution": "Some of these results are doubtful; see the notes after them.", "values": {"neel_temperature_K": null, "mean_field_temperature_K": 35, "curie_weiss_temperature_K": -104, "model_keeps_the_order": true, "magnon_bandwidth_meV": 12, "fastest_magnon_speed_km_per_s": 9.3, "mean_spins_with_what_they_induce_μB": {"Tc": 3.0}, "chief_couplings": [{"pair": "Tc–Tc", "distance_Å": 7.23, "neighbours": 12, "spins": "67% opposed", "J_meV": -2.25}]}, "structure": {"cell": {"a": 10.226}, "sites": [["Tl", "8c", 0.25, 0.25, 0.25], ["Tc", "4a", 0, 0, 0], ["Br", "24e", 0.2451, 0, 0]], "relaxed_in": "r²SCAN+rVV10", "starting_structure": "a calculated one, made by putting other elements into a structure from the Materials Project or the Crystallography Open Database and relaxing it with the learned potential PET-OMat"}, "ground_state": {"method": "r²SCAN+rVV10", "program": "dft", "energy_above_hull_meV_per_atom": 0, "magnetic_order": "antiferromagnetic"}, "notes_on_the_results": {"notes": ["They are fitted to E = −Σ J e·e over pairs of unit vectors, so a positive J favours parallel spins. There is 1 coupling, out to 7.2 Å, which takes in those of longer bonds. The fit misses the energies by 0.22 meV per spin, where those energies span 18 meV per spin. So large a misfit could hide weak couplings that matter, so the results are rough.", "All of one atom's couplings add up to: Tc +9.00 meV. In such a sum each counts as positive where it favours this order. In the model, parallel spins lie 18 meV per spin above this order, with the structure held.", "In the model this order is stable against every small turn, so no spiral, canting or other order lies lower.", "In a classical Monte Carlo (UppASD) it orders at 12 K, against 35 K in mean field. In two directions or three the order has next to no stiffness against a slow twist, since its couplings are weak there, or cancel. The Monte Carlo's figure then rests on what little holds the order together, and on the shape of the sample that was simulated, so it isn't given as a value. Whether and where the real crystal orders would also depend on quantum fluctuations and on the anisotropy, which is left out.", "The magnons are from linear spin-wave theory without anisotropy. The long waves' speed in the slowest direction couldn't be settled.", "The remaining notes are on the crystal's structure and ground state.", "In its magnetic order, a distortion strains the crystal by up to 0.2%, which is averaged out in the structure that is given."]}, "run_times": {"this_property": ["r²SCAN+rVV10 single point, 4 runs (18 atoms, spin-polarised): from 14 s (25 k-points) to 23 s (36 k-points) on 4 vCPUs (Intel Xeon), summing to 69 s.", "r²SCAN+rVV10 single point, 4 runs (36 atoms, spin-polarised): from 20 s (16 k-points) to 31 s (12 k-points) on 16 vCPUs (Intel Xeon), summing to 1.7 min.", "UppASD, classical Heisenberg Monte Carlo temperature scan with the model's ground state and spin waves (2 spins and 12 couplings per cell, supercells of some thousands of spins): 26 s on 16 vCPUs (AMD EPYC).", "Together these used 38 vCPU-minutes."]}}